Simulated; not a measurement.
{"material": "amorphous HfTiO₄", "nominal_atomic_percent": {"Hf": 16.67, "O": 66.67, "Ti": 16.67}, "how_its_cells_were_made": "The learned potential PET-MAD-S 1.6 cooled 6 melts of about 102 atoms (starting temperature 3600 to 4200 K) at 78 to 270 K/ps, with its pressure corrected to DFT's, to 45% of their starting temperature, and then to 300 K in a few ps. VASP, in r²SCAN+rVV10 without spin, then relaxed each glass's atoms and volume at 0 K. Springs kept the hot anions from pairing. So fast a quench leaves more disorder than a real glass has, and the composition may really crystallise or unmix.", "cell": "Number 5 of 6. One cell's values scatter about the glass's.", "atoms_in_the_cell": {"Hf": 17, "O": 68, "Ti": 17}, "structure": {"method": "A learned potential's quench, last relaxed in r²SCAN+rVV10 by our DFT code.", "cubic_cell_side_angstrom": 10.711, "positions_angstrom": {"Hf": [[4.85, 1.04, 4.8], [0.92, 7.64, 7.83], [8.34, 0.16, 7.85], [8.49, 3.64, 6.24], [10.64, 2.91, 9.33], [8.64, 0.49, 4.66], [4.82, 8.0, 1.92], [0.26, 10.47, 9.95], [0.24, 7.99, 3.83], [10.65, 5.63, 0.61], [4.69, 3.72, 6.84], [3.33, 7.05, 5.78], [7.28, 6.13, 1.1], [6.06, 6.17, 4.28], [2.37, 4.97, 8.76], [4.86, 7.24, 9.17], [2.41, 10.57, 2.3]], "O": [[4.1, 8.53, 10.63], [1.95, 6.1, 7.03], [6.83, 6.85, 8.76], [3.46, 1.45, 1.23], [7.69, 4.94, 4.79], [10.39, 7.43, 5.74], [4.49, 5.23, 8.9], [10.47, 0.55, 5.4], [4.43, 10.03, 2.35], [6.81, 4.06, 7.42], [8.38, 2.83, 1.6], [9.07, 8.97, 3.57], [6.5, 4.79, 2.59], [4.82, 7.97, 4.63], [6.6, 10.42, 4.85], [1.13, 2.95, 5.1], [8.72, 3.59, 9.32], [8.99, 5.31, 2.11], [10.32, 3.24, 7.18], [7.12, 1.25, 9.14], [0.35, 6.76, 2.29], [5.93, 2.26, 0.44], [6.63, 7.39, 2.73], [2.84, 3.75, 7.31], [8.18, 1.59, 6.45], [0.39, 5.07, 9.29], [8.72, 2.67, 4.32], [6.44, 10.08, 7.59], [9.09, 9.75, 9.3], [10.46, 1.05, 8.29], [5.86, 1.69, 3.16], [8.8, 5.55, 7.17], [2.64, 7.14, 9.13], [2.24, 4.1, 2.64], [1.99, 3.17, 9.71], [2.02, 5.99, 0.63], [4.61, 7.95, 7.29], [8.69, 9.52, 6.37], [9.93, 9.5, 0.83], [1.18, 1.75, 2.45], [8.86, 6.13, 10.32], [2.08, 8.58, 6.39], [0.88, 1.43, 0.12], [7.92, 8.11, 0.74], [9.22, 0.63, 2.65], [7.05, 7.48, 5.71], [1.21, 9.58, 3.49], [6.81, 4.49, 10.44], [1.37, 9.53, 8.53], [5.46, 6.66, 0.46], [3.74, 3.97, 0.63], [0.35, 7.68, 10.19], [9.58, 7.68, 8.18], [5.42, 1.78, 6.6], [3.02, 0.95, 3.97], [2.79, 7.95, 1.99], [4.01, 10.62, 8.68], [1.98, 6.74, 4.26], [6.91, 10.48, 1.44], [4.25, 10.15, 5.94], [4.26, 6.16, 2.92], [0.11, 3.63, 0.83], [9.31, 1.44, 10.58], [4.81, 2.66, 8.81], [4.73, 5.5, 5.75], [4.04, 3.01, 4.91], [2.17, 0.97, 6.88], [1.78, 9.76, 0.49]], "Ti": [[5.46, 0.87, 1.66], [5.07, 3.78, 10.24], [2.41, 2.75, 3.96], [8.49, 9.58, 1.92], [2.28, 7.98, 0.16], [2.86, 10.12, 7.3], [9.23, 8.09, 10.11], [5.43, 0.93, 8.27], [7.73, 2.53, 10.53], [0.57, 1.75, 6.43], [5.87, 9.04, 5.96], [2.48, 6.02, 2.57], [8.08, 4.04, 3.09], [2.24, 2.8, 0.87], [8.78, 7.62, 6.52], [7.75, 5.28, 8.62], [10.13, 1.88, 1.56]]}}, "density": {"method": "The volume that VASP's r²SCAN+rVV10 gave after the learned potential's quench.", "known_error": "It was 4% from the measured density (root mean square) in 45 oxide glasses and dense films.", "g_per_cm3": 6.67}, "thermal_conductivity": {"method": "Calculated by the harmonic theory of Allen and Feldman, in r²SCAN+rVV10 without spin, by our plane-wave PAW DFT code. That relaxed the cell's atoms again at its volume, to 0.003 eV/Å, and found its force constants by perturbation theory, at 500 eV and Γ. They were interpolated to 4×4×4 wavevectors, with the long-ranged forces of the Born charges. A mode's diffusivity sums its couplings to the others by the heat flux, and we gave that sum's delta function a Gaussian's standard deviation of 1.2 meV, which is four spacings of the lower half of the modes. The modes have Bose–Einstein statistics, and the structure is frozen at every temperature. Anharmonicity, the long free paths of sound waves, any electrons' heat and a film's interfaces are left out.", "known_error": "It usually reads low, and it failed its check on films. For about 55 bulk oxide glasses at room temperature, it gave a median 0.8 of the measured value, and 0.65 to 1.1 for eight in ten. About a quarter of those were measured as diffusivities, which we multiplied by our own heat capacities. For 19 oxide and nitride films the median was 0.8 too, but that range was 0.5 to 1.6, and it predicted the changes between one laboratory's films no better than assuming none. In–Zn and In–Ga–Zn oxides read 0.45 to 0.75, and no oxide of Hf or Zr could be checked. Other temperatures are nearly unchecked, and the cold values can be much lower still, as Si₃N₄'s was at 100 K.", "at_300_k_w_per_m_k": 0.847, "along_x_y_and_z_at_300_k_w_per_m_k": [0.89, 0.85, 0.803], "by_temperature_w_per_m_k": {"100 K": 0.365, "150 K": 0.537, "200 K": 0.673, "250 K": 0.774, "300 K": 0.847, "400 K": 0.941, "500 K": 0.995, "600 K": 1.03}}, "dielectric_response": {"method": "Perturbation theory in r²SCAN+rVV10 by our DFT code, on a shifted 2×2×2 mesh, with the ions' part from the harmonic modes at Γ. One soft mode can dominate that part in a cell.", "known_error": "These weren't themselves checked against measurements. In 356 oxide cells both constants were a median 2% above those of a method in VASP, whose static constant erred by about 25% against measured oxides. That one was 1.6 to 1.8 times too high for five of nine films with much La or Zr, and only 0.4 to 0.6 of the four highest measured constants, those of Nb₂O₅, SrTa₂O₆, LaLuO₃ and a bismuth borate.", "electronic_dielectric_constant": 4.85, "static_dielectric_constant": 23.9, "mean_born_charges_e": {"Hf": 5.14, "O": -2.52, "Ti": 4.94}}, "notes_on_the_results": {"remarks": ["1 of the 6 melts showed Bragg peaks at first, and ended amorphous only when cooled again, faster."]}, "run_times": ["r²SCAN+rVV10 relaxation, perturbation theory with a field and Allen–Feldman sums in our DFT code (102 atoms): 834 s on 16 vCPUs (AMD EPYC)."]}